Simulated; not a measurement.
{"film": "amorphous In–Ga–Zn oxide (In:Ga:Zn = 10:1:1)", "defect": "an oxygen vacancy", "method": "Plane-wave PAW DFT in VASP 6.6.1, with the potentials In_d, Ga_d_GW, Zn, O and H, at 450 eV, in a periodic amorphous cell of about 72 metal atoms, made self-consistent at the one k-point (¼, ¼, ¼). Each run begins with a rough one in PBEsol, which in a charged cell gives a BRMIX warning, as it starts from neutral atoms. Every run is a single point at a structure that r²SCAN relaxed in our DFT code, in a cell that a learned potential had quenched. A defect's structure is a minimum from a search about one site. It needn't be the lowest there, nor its charge the stable one. The cell has one defect for about 100 O, and a uniform background cancels any charge. Its O are matched to the perfect film's by the least movement, which also names any vacant site, and a distance from the defect is from the nearest of that site and its H. r²SCAN and LAK are meta-GGAs, and HSE06 is a screened hybrid. A shift is a core electron's binding energy, as XPS sees it, less its element's mean in the perfect cell. An initial-state shift has no hole, and is that of the depth of r²SCAN's 1s level, for the metals too. A shift with the hole comes from the cost in total energy of taking an electron from one atom's O 1s, In 3d, Ga 2p or Zn 2p shell and out of the cell, while the valence electrons relax, without spin, and the atoms and the other core electrons are held. That cost less the 1s level's depth is set against its mean over eight O, or two atoms of that metal, drawn at random from the perfect cell, and the difference is added to the initial-state shift. A defect's cell is aligned with the perfect one on the levels of the half of the atoms that lie furthest from the defect. The atoms described are any hydroxyl's O, the nearest metal to any H on metal and, where electrons are trapped, the nearby metal or pair of metals whose spheres gain most s electrons in r²SCAN. Beside an H, those must also match the metals that hold the electrons in our DFT code. If that leaves no O or no metal, the most changed one is added, which is that within 4 Å whose 1s level the defect moves most, up or down. In, Ga and Zn count as bonded to O within 2.65, 2.35 and 2.5 Å, and to H within 2.45, 2.2 and 2.25, and H to O within 1.3.", "film's_making": "The film is modelled by 7 cubic, periodic and stoichiometric cells of 177 atoms, with no surface and no hydrogen of their own. A learned potential cooled each from a melt, at 30 K/ps from 1,900 to 700 K, at no pressure. Most compositions were cooled more slowly, but those like this one then tend to crystallise. 1 more of this film's cells was dropped for beginning to crystallise. r²SCAN relaxed the cells to zero pressure, though a cube keeps a shear stress of about 1 GPa, and aged them: it put a vacancy (neutral, and +2) or a proton at each O, or a hydride beside each metal atom, relaxed, undid that and relaxed again, and kept any form that was over 0.04 eV lower with no O–O or metal–metal bond. A wider search can still find lower ones. A sputtered or ALD film isn't made so, and its structure may differ.", "known_errors": "An initial-state shift can have the wrong sign beside a defect: in our first 450 or so defects, r²SCAN's hole added 0.4 to 1.0 eV at a hydroxyl, and took 0.3 to 1.0 eV from a metal with trapped electrons, 0.2 ± 0.1 from a hydride's metal and 0.1 ± 0.2 from an O beside a vacancy. Beside a charged defect that was alone, with no free carriers, the shifts would be roughly 0.2 eV higher for each positive charge and lower for each negative one, which can be 100% of them, and that isn't added. The few drawn atoms leave the zero of the shifts with a hole unsure by about 0.04 eV, or 8% of a shift of 0.5 eV. In five defects' cells, a cutoff of 600 eV or four k-points moved r²SCAN's shifts by at most 0.01 eV, or 2% of their mean size. Between gases, such shifts were within about 5% of those of PySCF with all electrons, though each metal had only two or three gases. No larger cell was tried, and no second code has repeated a film.", "lab_check": "Against hydroxyls' measured O 1s shifts in eight crystalline hydroxides and oxyhydroxides, r²SCAN's were 14% (0.16 eV) off on average, mostly too small, which passes our bar of 25%. LAK's and HSE06's were 12% off. In amorphous InGaZnO₄, ZnGa₂O₄ and ZnAl₂O₄, seven separations of O 1s from a metal's line, less the same in that metal's own oxide, were 92% (0.23 eV) off in r²SCAN, which misses that bar, though the sources themselves scatter by 0.1 to 0.3 eV. The shifts of metal–metal bonds in GaSe and InSe had the right sign and were 33% too small, but are too few for a test. No shift at a vacancy or a hydride was checked.", "series": "XPS shifts: oxygen vacancies in amorphous In–Ga–Zn oxide (In:Ga:Zn = 10:1:1)", "cell": {"name": "cell 1, site 130, from a later search", "atoms_with_no_defect": "In60 Ga6 Zn6 O105", "side_Å": 13.34, "film's_density_g/cm³": 6.57}, "charge": "+2", "metals_about_the_vacant_site_in_the_perfect_film": "In2Zn", "atoms_within_4_Å_of_the_defect_or_described_below,_by_their_numbers_in_this_cell,_xyz_in_Å": "the vacant site: 0.00 0.00 0.00; O 118: 0.13 0.24 1.62; Zn 69: 0.82 -1.53 0.86; In 14: -1.82 0.95 0.84; In 28: 0.53 -0.70 -2.16; O 89: 0.84 -2.37 -0.80; O 109: -1.99 -2.08 0.22; O 149: -2.69 0.68 -1.10; O 82: 2.71 -0.99 1.14; In 50: 2.20 0.84 2.12; O 98: -0.22 1.21 -2.93; O 84: -1.10 2.97 0.65; O 87: 2.58 -0.37 -2.05; O 103: 1.70 2.62 -1.12; O 153: -2.43 -0.38 2.39; O 129: -1.20 -2.08 -2.49; In 3: -0.63 -1.05 3.32; In 11: -3.00 -1.34 -1.57; O 107: 0.79 -2.49 2.54; In 49: -0.95 -3.60 -0.80; O 165: 1.70 2.94 1.84", "atoms": [{"line": "O 1s of atom 118", "is": "the most changed O within 4 Å", "neighbours_(and_how_many_O_each_metal_has)": "Zn at 2.05 Å (4 O), In at 2.21 Å (5 O), In at 2.22 Å (5 O), In at 2.27 Å (5 O)", "from_the_defect_Å": 1.64, "in_the_perfect_film": "In at 2.09 Å (5 O), In at 2.15 Å (5 O), In at 2.18 Å (6 O)", "moved_from_there_Å": 1.35, "initial-state_shift_in_r²SCAN_eV": 0.81, "of_which_the_change_from_the_perfect_film_eV": 0.78, "shift_with_the_hole_eV": {"r²SCAN": 0.59, "LAK": 0.6, "HSE06": 0.6}}, {"line": "In 3d of atom 28", "is": "the most changed metal within 4 Å", "neighbours": "O at 2.08, 2.10, 2.17, 2.19 and 2.23 Å; nearest metal Zn at 3.15 Å", "from_the_defect_Å": 2.33, "in_the_perfect_film": "O at 2.08, 2.14, 2.14, 2.30, 2.32 and 2.33 Å; nearest metal Zn at 2.96 Å", "moved_from_there_Å": 0.25, "initial-state_shift_in_r²SCAN_eV": 0.44, "of_which_the_change_from_the_perfect_film_eV": 0.65, "shift_with_the_hole_eV": {"r²SCAN": 0.41, "LAK": 0.43, "HSE06": 0.44}}], "other_atoms_within_4_Å": {"columns": "the atom (and its neighbours), its distance from the defect in Å, its initial-state shift in r²SCAN, and the change in that from the perfect film, in eV", "rows": ["Zn 69 (4 O) 1.94 0.24 0.41", "In 14 (5 O) 2.22 0.64 0.47", "O 89 (In2Zn2) 2.64 0.52 0.76", "O 109 (In3) 2.89 0.07 0.38", "O 149 (In3, was In3Zn) 2.98 0.44 0.13", "O 82 (In3Zn) 3.10 0.39 0.02", "In 50 (5 O) 3.17 0.62 0.24", "O 98 (In3Zn) 3.17 0.15 0.45", "O 84 (In2Ga) 3.24 0.48 0.23", "O 87 (In3) 3.32 -0.10 0.14", "O 103 (In2Ga) 3.32 0.10 0.16", "O 153 (In4) 3.43 0.15 -0.03", "O 129 (In4) 3.46 0.13 0.32", "In 3 (5 O) 3.54 0.17 0.03", "In 11 (5 O) 3.64 0.17 0.15", "O 107 (In3Zn) 3.65 0.20 -0.11", "In 49 (6 O) 3.81 -0.11 0.28", "O 165 (In3Ga) 3.86 1.07 0.60"]}, "initial-state_shifts_in_r²SCAN_of_the_cell's_104_O": {"mean_change_from_the_perfect_film_of_the_13_within_4_Å_eV": 0.29, "greatest_eV": {"here": 1.07, "at_the_same_sites_in_the_perfect_film": 0.82}, "number_over_+0.8_eV": {"here": 3, "at_the_same_sites_in_the_perfect_film": 1}}, "rough_addition_to_the_shifts_beside_the_defect_if_it_were_alone,_with_no_background_or_free_carriers,_as_a_point_charge_in_the_film's_calculated_static_permittivity_eV": 0.34, "mean_seconds_for_one_hole_on_16_vCPUs,_with_the_last_two_starting_from_r²SCAN's_orbitals": {"the start in PBEsol": 238, "r²SCAN": 439, "LAK": 533, "HSE06": 2624}, "run_times": ["r²SCAN ground state, with core levels and field gradients, in VASP, 2 runs (176 to 177 atoms): 693 to 807 s each on 16 vCPUs (AMD EPYC).", "single points with a core hole in r²SCAN, then LAK, then HSE06, in VASP, 2 runs (176 atoms): 3,828 to 3,842 s each on 16 vCPUs (AMD EPYC, Intel Xeon).", "LAK ground state, with core levels and field gradients, in VASP (176 atoms): 925 s on 16 vCPUs (AMD EPYC).", "HSE06 ground state, with core levels and field gradients, in VASP (176 atoms): 3,035 s on 16 vCPUs (Intel Xeon)."]}